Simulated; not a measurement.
{"formula": "Sc2O3", "space_group": "C2/m", "property": "band gap under pressure", "method": {"name": "r²SCAN, from cells of slightly less and more volume with the shape and atoms relaxed, at 0 K", "program": "dft", "known_error": "In our tests of r²SCAN on nine mostly stiff crystals without moments, the gap's dE/d ln V was on average 1.0 eV from the measured one and its dE/dP 7 meV per GPa, though a soft crystal's error per GPa can be many times that."}, "notes": ["The remaining notes are on the crystal's structure and ground state.", "The gap in r²SCAN is typically 20 to 30% too narrow, by our tests."], "caution": "The crystal's structure or ground state is in some doubt; see the notes after the results.", "values": {"gap_slope_with_pressure_meV_per_GPa": 7.9, "gap_slope_with_log_volume_eV": -1.48, "least_direct_gap_slope_with_log_volume_eV": -2.09, "hydrostatic_bulk_modulus_GPa": 188}, "measured": ["Measured on Sc2O3 (Ia-3): bulk modulus 198 GPa (single crystal, equation of state).", "Measured on Sc2O3 (Ia-3): bulk modulus 154 GPa."], "structure": {"cell": {"a": 13.245, "b": 3.192, "c": 7.995, "beta": 100.6}, "sites": [["Sc", "4i", 0.1358, 0, 0.4866], ["Sc", "4i", 0.1918, 0, 0.1366], ["Sc", "4i", 0.4689, 0, 0.184], ["O", "2a", 0, 0, 0], ["O", "4i", 0.033, 0, 0.6586], ["O", "4i", 0.2908, 0, 0.3786], ["O", "4i", 0.3263, 0, 0.0349], ["O", "4i", 0.3741, 0, 0.7206]], "relaxed_in": "r²SCAN", "starting_structure": "a calculated one from the Open Quantum Materials Database"}, "ground_state": {"method": "r²SCAN", "program": "dft", "energy_above_hull_meV_per_atom": 66, "band_gap_eV": 4.05, "magnetic_order": "none"}, "notes_on_the_results": {"notes": ["With 2% less and more volume (steps of 0.02 in ln V), and the shape and atoms relaxed, the pressure changes by +3.94 and −3.59 GPa, which is a bulk modulus of 188 GPa. Each 1% of volume changes a by 0.45%, b by 0.29% and c by 0.27%, and the angles too.", "The r²SCAN gap changes by +30 meV when squeezed and by −29 meV when stretched, so dE/d ln V is −1.48 eV and dE/dP is 7.9 meV per GPa.", "The least direct gap changes by +43 meV when squeezed and by −41 meV when stretched, so its dE/d ln V is −2.09 eV and its dE/dP is 11.1 meV per GPa.", "The remaining notes are on the crystal's structure and ground state.", "The crystal lies 66 meV per atom above another structure of this formula, a measured one (COD 4501808) in space group Ia-3."]}, "run_times": {"this_property": ["r²SCAN relaxation in a fixed cell, 7 runs (15 atoms, 240 k-points): from 17 s (4 steps) to 49 s (6 steps) on 16 vCPUs, summing to 2.9 min.", "r²SCAN single point with band energies, 3 runs (15 atoms, 60 k-points, bands at 63 k-points): 22 to 23 s each on 4 vCPUs (Intel Xeon), summing to 68 s.", "Together these used 51 vCPU-minutes."]}}